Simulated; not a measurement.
{"formula": "K2CO3", "space_group": "C2/c", "property": "point defect", "of": {"defect": "interstitial Cu"}, "method": {"name": "r²SCAN supercell at one k-point, searched from several starting structures in PBEsol, corrected for its size, and set against HSE06's band edges", "program": "VASP 6.6.1, with our DFT code for the band edges and the permittivity, and pydefect 0.10.1 for the correction"}, "notes": ["Charges from +3 to −1 were calculated, in a supercell of 60 atoms whose images lie 9.5 Å apart. There, at one mean-value k-point, away from Γ, VASP relaxed ten defect structures with PBEsol, and then, with r²SCAN, the best at each charge that the defect held. A relaxation stops, often at its first step in the second functional, once it is predicted to gain under 4 meV more in the first or 8 meV in the second, and that gain is counted. One that runs out of steps may have up to 50 meV left. The size correction (after Kumagai and Oba) uses a static permittivity of 5.9 to 7.9 by axis.", "Where Cu has a partly filled d or f shell, its levels are less sure, since r²SCAN misplaces such a shell.", "The remaining notes are on the crystal's structure and ground state.", "The gap in r²SCAN is typically 20 to 30% too narrow, by our tests."], "caution": "Some of these results are doubtful; see the notes after them.", "structure": {"cell": {"a": 5.592, "b": 10.033, "c": 6.752, "beta": 100.83}, "sites": [["K", "4a", 0, 0, 0], ["K", "4e", 0, 0.3344, 0.25], ["C", "4e", 0, 0.6681, 0.25], ["O", "4e", 0, 0.7969, 0.25], ["O", "8f", 0.1719, 0.3959, 0.6872]], "relaxed_in": "r²SCAN", "starting_structure": "a calculated one from the Materials Project"}, "values": {"host_band_gap_eV": 5.79, "stable_charges": [1, -1], "transition_levels": [{"charges": "+1/-1", "above_valence_band_eV": 3.74, "below_conduction_band_eV": 2.05}], "formation_energy_with_fermi_level_at_valence_band_top_eV": {"+1": 0.39, "0": 4.32, "-1": 7.87}, "formation_energy_with_fermi_level_in_mid_gap_eV": 3.28, "growth_for_these_energies": {"favours_the_defect": "most", "chemical_potentials_from_elements_at_0_K_eV": {"Cu": 0.0}, "in_equilibrium_with": ["elemental Cu"]}, "capture_of_a_carrier": {"charge_before": -1, "captures": "hole", "zero_phonon_line_eV": 3.55, "relaxation_energy_eV": 1.28, "mean_phonon_energy_meV": 38, "huang_rhys_factor": 33.7, "classical_barrier_to_nonradiative_capture_eV": 1.01, "emission_peak_if_radiative_eV": 2.27, "emission_width_at_300_K_eV": 0.66}}, "ground_state": {"method": "r²SCAN", "program": "our DFT code", "energy_above_hull_meV_per_atom": 0, "magnetic_order": "none"}, "notes_on_the_results": {"notes": ["Aligned by the mean electrostatic potential, HSE06's valence-band top lies 0.89 eV below r²SCAN's, and its conduction-band bottom 0.31 eV above r²SCAN's, whose gap is 4.60 eV with the supercell's settings. Unless it is said below, a deep level stays put while those edges move, so its depth changes by that edge's shift.", "The level (+1/−1) takes more than one electron at once (negative U), and there the charge 0 lies 0.19 eV higher.", "At a charge of +1, it has 2 O at 1.84 Å. At a charge of −1, it has 1 C at 2.23 Å, 3 O at 2.59 to 2.69 Å and 4 K at 2.89 to 3.10 Å, and one O atom has moved 1.8 Å away from it.", "At a charge of −1 the defect can capture a hole from the valence-band top, which frees 3.55 eV. The atoms then move, by 6.3 amu^½ Å in mass-weighted distance, and give 1.28 eV to phonons, so the emission peaks at 2.27 eV. Of that relaxation, 0.56 eV is the correction for the cell's size, mostly for the ions' polarisation beyond it. The motion and its forces are only those within the cell. By the forces that set off that motion, the phonons' mean energy is 38 meV, and so the Huang–Rhys factor is 34. That makes the band 0.52 eV wide at half its height in the cold, and 0.66 eV at 300 K. The two states' parabolas cross 1.0 eV up, which is the classical barrier to capture without light. Any error in HSE06's gap passes into these energies. This capture is at the level (0/−1), 3.55 eV above the valence-band top and 2.24 eV below the conduction-band bottom. That isn't among the levels above, since the state at a charge of 0 misses being stable by 0.19 eV where it comes nearest. In that state, with one unpaired electron and 53% of the atoms' spin on one Cu, it has 1 O at 2.02 Å and 1 C at 2.16 Å, and one O atom has moved 1.7 Å away from it. Stiff modes rule the phonons' mean energy, so the Huang–Rhys factor is a lower bound. The hole is taken from its band's edge, though by this method it first traps itself in this crystal, by 0.92 eV, which would lower the zero-phonon line by as much. In our tests in GaN, this method's emission peaks were 0.15 to 0.9 eV too low.", "Each charge's spin was chosen at a k-point that splits degenerate levels, and in PBEsol unless another came close there, so a higher one may be the true one. Only its likeliest places were calculated, so a lower one may have been missed. Only the nearest neighbours are listed, so longer bonds may be left out. HSE06 often makes so wide a gap too narrow, by a few tenths of an eV or, in the widest, by over 2 eV, so levels may lie further from one edge or both than is given, and one just inside the true gap may be missed. The edges' error also passes into the formation energies of charged states, and of those with a shallow or localised carrier.", "Another form of this crystal is 2 meV per atom lower, so this one may be unstable to a distortion that this supercell can't hold."], "on_the_method": {"known_error": "This sort of defect wasn't checked systematically, but donors' levels deeper than 0.1 eV were 0.4 eV from measured ones on average, and anion vacancies' 0.6 eV; formation energies were 0.5 eV off for Schottky and Frenkel pairs, nearly all in halides, and a like calculation of neutral oxygen vacancies was 0.8 eV off."}}, "run_times": {"this_property": ["Our DFT code, r²SCAN single point (12 atoms, 48 k-points): 5 s on 4 vCPUs (AMD EPYC).", "Our DFT code, HSE06 single point with band energies (12 atoms, 30 k-points, bands at 1 k-point): 27 s on 16 vCPUs (AMD EPYC).", "Our DFT code, r²SCAN single point with band energies (12 atoms, 108 k-points, bands at 4 k-points): 6 s on 4 vCPUs (AMD EPYC).", "Our DFT code, r²SCAN DFPT Γ-point phonons, permittivity and Born charges with their ground state (12 atoms, 48 k-points, further k-points of its own for the field's response): 20 s on 16 vCPUs (AMD EPYC).", "pydefect, finite-size charge corrections, 11 runs: 2 to 3 s each on 4 vCPUs (AMD EPYC), summing to 31 s.", "Its runs, timed or not, include those on the perfect crystal, and any on an element, but not those behind its hull of competing phases."]}}